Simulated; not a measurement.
{"formula": "InGaP2", "space_group": "P-4m2", "property": "point defect", "of": {"defect": "Ga on In's site"}, "method": {"name": "HSE06 supercell at one k-point, with the atoms relaxed from where r²SCAN left them after a search in PBEsol, and corrected for its size, with r²SCAN's changes of energy in a larger supercell of 96 atoms", "program": "VASP 6.6.1, with our DFT code for the band gap and the permittivities, and pydefect 0.10.1 for the correction", "known_error": "This sort of defect wasn't checked systematically, but donors' levels deeper than 0.1 eV were 0.3 eV from measured ones on average, and anion vacancies' 0.5 eV; those tests had no larger supercell and no relaxation in the hybrid."}, "notes": ["Charges from +2 to −2 were calculated, in a supercell of 48 atoms whose images lie 10.6 Å apart. There, at one mean-value k-point, away from Γ, VASP relaxed 15 defect structures with PBEsol, and then, with r²SCAN, the best at each charge that the defect held. A relaxation stops, often at its first step in the second functional, once it is predicted to gain under 4 meV more in the first or 8 meV in the second, and that gain is counted. One that runs out of steps may have up to 50 meV left. The size correction (after Kumagai and Oba) uses a static permittivity of 12.2 to 12.3 by axis.", "An electron that might trap itself beside it wasn't sought. Only the nearest neighbours are listed, so longer bonds may be left out.", "The remaining notes are on the crystal's structure and ground state.", "The gap in r²SCAN is typically 20 to 30% too narrow, by our tests."], "caution": "The crystal's structure or ground state is in some doubt; see the notes after the results.", "values": {"host_band_gap_eV": 1.76, "stable_charges": [0], "transition_levels": []}, "structure": {"cell": {"a": 4.002, "c": 5.718}, "sites": [["In", "1a", 0, 0, 0], ["Ga", "1c", 0.5, 0.5, 0.5], ["P", "2g", 0, 0.5, 0.2714]], "relaxed_in": "r²SCAN", "starting_structure": "an ordered model of a disordered alloy, made by putting other elements into a structure from the Materials Project or the Crystallography Open Database and relaxing it with the learned potential PET-OMat"}, "ground_state": {"method": "r²SCAN", "program": "our DFT code", "energy_above_hull_meV_per_atom": 29, "magnetic_order": "none"}, "notes_on_the_results": {"notes": ["VASP then relaxed the perfect cell and two of the defect's structures in HSE06, on the same lattice. The perfect cell's atoms moved by up to 0.01 Å, which gained 0.00 eV, and the defect's structures were given the same moves beforehand. The valence-band top is the perfect cell's highest level, moved by r²SCAN's step from its k-point to the true top. The gap of 1.76 eV is HSE06's by our DFT code on r²SCAN's structure, plus the 0.01 eV by which relaxing widened it at the cell's k-point.", "With r²SCAN, VASP also relaxed the states that are stable or nearly so in a larger supercell, of 96 atoms whose images lie 14.0 Å apart, and corrected them likewise. That changed their energies by −0.01 eV at 0. HSE06 wasn't run in that cell, and its energies at those charges are given the same changes.", "The defect is neutral at every Fermi level, with no level found in the gap. No positive state was found to be stable in the gap. No negative state was found to be stable in the gap.", "Counting from the valence-band top, the study from r²SCAN's energies, in HSE06's gap of 1.75 eV on r²SCAN's structure, has no level in the gap.", "At a charge of 0, it has 4 P at 2.39 Å, where In had 4 P at 2.53 Å.", "The defect's own relaxation in HSE06 gained 0.01 eV at +2 and 0.01 eV at 0.", "The remaining notes are on the crystal's structure and ground state.", "Another structure of this formula, one from Alexandria in space group I-42d, lies 17 meV per atom below the crystal."]}, "run_times": {"this_property": ["Our DFT code, r²SCAN single point (4 atoms, 96 k-points): 8 s on 4 vCPUs (Intel Xeon Platinum 8488C).", "Our DFT code, HSE06 single point with band energies (4 atoms, 245 k-points, bands at 1 k-point): 27 s on 16 vCPUs (AMD EPYC).", "Our DFT code, r²SCAN single point with band energies (4 atoms, 245 k-points, bands at 4 k-points): 6 s on 4 vCPUs (AMD EPYC).", "Our DFT code, r²SCAN DFPT Γ-point phonons, permittivity and Born charges with their ground state (4 atoms, 256 k-points, 864-point k-mesh for the density and further k-points of its own for the field's response): 58 s on 4 vCPUs (Intel Xeon 6975P-C).", "pydefect, finite-size charge corrections, 16 runs: 2 s each on 4 vCPUs (AMD EPYC), summing to 32 s.", "Its runs, timed or not, include those on the perfect crystal, and the semilocal search for the defect's structures."]}}